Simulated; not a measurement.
{"formula": "MgInGaF6", "space_group": "P312", "property": "surface energy and band edges", "of": {"face": "(0 0 0 1)", "termination": "half a plane of In, with 3 F at 1.93 Å beneath it as cut"}, "method": {"name": "r²SCAN on a slab, with HSE06 for the band edges that are marked so", "program": "dft", "known_error": "In our tests on ten faces, ionisation energies were on average 0.4 eV off in HSE06 and 0.8 in r²SCAN, and up to 1.1 and 1.7 too low (MgO), and seven faces' affinities 0.3 and 0.4 eV off on average, and up to 0.9 and 1.2; the surface energy is untested."}, "notes": ["The cut leaves half of one plane on each side, and a face that ends in a whole plane can have very different values.", "The cut breaks 12.7 In–F (2.76 Å) bonds per nm², for the two new faces together.", "The slab is bare and stoichiometric. A learned potential (PET-OMat) chose its cut and starting positions, from which r²SCAN relaxed it, with its middle held. A reconstruction may have been missed.", "The remaining notes are on the crystal's structure and ground state.", "The gap of a halide in r²SCAN is typically 25 to 35% too narrow, by our tests."], "caution": "Some of these results are doubtful; see the notes after them.", "structure": {"cell": {"a": 5.213, "c": 5.99}, "sites": [["Mg", "1a", 0, 0, 0], ["In", "1d", "1/3", "2/3", 0.5], ["Ga", "1e", "2/3", "1/3", 0], ["F", "6l", 0.3464, 0.0515, 0.823]], "relaxed_in": "r²SCAN", "starting_structure": "a calculated one from the Alexandria database", "slab": {"atoms": 72, "thickness_A": 24.0, "surface_cell": {"a": 5.21, "b": 9.03, "gamma": 90.0}}}, "values": {"surface_energy_J_per_m2": 0.1, "ionisation_energy_eV": 6.22, "electron_affinity_eV": 2.07, "ionisation_energy_hse06_eV": 6.54, "electron_affinity_hse06_eV": 1.69, "gap_at_face_eV": 4.14, "tensile_surface_stress_averaged_over_directions_N_per_m": 0.1, "outer_atoms_move_out_from_slab_middle_A": {"In": -0.43}}, "ground_state": {"method": "r²SCAN", "program": "dft", "energy_above_hull_meV_per_atom": 34, "magnetic_order": "none"}, "notes_on_the_results": {"notes": ["The face is weakly bound and r²SCAN lacks long-range dispersion forces, so its surface energy may be too low."]}, "run_times": {"this_property": ["The learned potential PET-OMat, first guess at the structure, which DFT may not use (9 atoms): 11 s on 4 vCPUs (AMD EPYC).", "The learned potential PET-OMat, screening and relaxations of candidate slabs, 4 runs (at most 128 atoms): from 80 s (1 face) to 5.4 min (13 faces) on 16 vCPUs, summing to 11 min.", "r²SCAN relaxation in a fixed cell, 7 runs (cell with vacuum): from 21 s (36 atoms, 6 k-points, 6 steps) to 74 s (108 atoms, 4 k-points, 7 steps) on 16 vCPUs (AMD EPYC), summing to 5.1 min.", "r²SCAN single point, 10 runs (cell with vacuum): from 7 s (72 atoms, 2 k-points) to 2.0 min (144 atoms, 4 k-points) on 16 vCPUs, summing to 5.4 min.", "r²SCAN single point, 5 runs: from 11 s (9 atoms, 120 k-points) to 31 s (36 atoms, 6 k-points, cell with vacuum) on 4 vCPUs (AMD EPYC), summing to 95 s.", "r²SCAN single point with band energies, 3 runs (cell with vacuum): from 49 s (54 atoms, 12 k-points, bands at 18 k-points) to 2.2 min (108 atoms, 6 k-points, bands at 12 k-points) on 16 vCPUs (AMD EPYC), summing to 4.1 min.", "r²SCAN single point with band energies (9 atoms, 4×4×4 k-mesh, bands at 1 k-point): 6 s on 4 vCPUs (AMD EPYC).", "HSE06 single point with band energies (9 atoms, 4×4×4 k-mesh, bands at 1 k-point): 16 s on 16 vCPUs (AMD EPYC).", "HSE06 single point, 3 runs (cell with vacuum): from 69 s (36 atoms, 6 k-points) to 85 s (54 atoms, 6 k-points) on 16 vCPUs (AMD EPYC), summing to 3.8 min.", "Together these used 7.9 vCPU-hours.", "These runs were for 5 cuts of its faces together."]}}